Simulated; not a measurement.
{"formula": "Ba2Ag3Sn6", "space_group": "P-62m", "property": "plasma frequency and Fermi velocity", "method": {"name": "r²SCAN", "program": "Our DFT code and BoltzTraP2 26.3.1", "known_error": "In our tests on 28 metals, its plasma frequencies missed the measured ones by 13% in the median and were mostly too high, most of all in the magnets Fe and FeSn, at 1.7 and 2.6 times the measured."}, "notes": ["BoltzTraP2 interpolated the bands from 912 irreducible k-points. The sums over the Fermi surface are at 300 K, without spin–orbit coupling. The plasma frequency is Drude's, unscreened. All electrons are taken to have one mean free path λ, which isn't calculated. Correlations that make electrons heavier are left out."], "values": {"plasma_frequency_eV": 2.95, "rms_fermi_velocity_1e5_m_per_s": 5.12, "resistivity_times_mean_free_path_1e-16_ohm_m2": 32.2, "lowest_plasma_frequency_eV": 2.67, "highest_plasma_frequency_eV": 3.44, "resistivity_times_mean_free_path_along_best_axis_1e-16_ohm_m2": 23.6, "resistivity_times_mean_free_path_along_worst_axis_1e-16_ohm_m2": 39.3}, "structure": {"cell": {"a": 8.581, "c": 4.901}, "sites": [["Ba", "2c", "1/3", "2/3", 0], ["Ag", "3g", 0.3541, 0, 0.5], ["Sn", "3f", 0.2004, 0, 0], ["Sn", "3g", 0.6791, 0, 0.5]], "relaxed_in": "r²SCAN", "starting_structure": "a calculated one from the Alexandria database"}, "ground_state": {"method": "r²SCAN", "program": "our DFT code", "energy_above_hull_meV_per_atom": 99, "magnetic_order": "none"}, "repeats": [{"of": "a sum over the Fermi surface", "report": ["Fermi surface at 300 K, on the structure that our DFT code relaxed, by BoltzTraP2 on VASP's bands in r²SCAN without spin–orbit coupling.", "The plasma frequency is 2.67 eV in the ab plane and 3.56 along c, with a root mean square of 2.99. The root-mean-square velocity is 5.17 × 10⁵ m/s. On its own k-mesh and at 300 K, this sum has 0.36 states per eV and atom at the Fermi level.", "With one mean free path for all electrons, the resistivity times that path is 39.5 × 10⁻¹⁶ Ω m² in the ab plane and 22.5 along c, with a harmonic mean of 31.5.", "Each run chooses its own uniform k-mesh, which here has 47,700 points, so part of any difference from another run may be the mesh's."], "run_times": {"this_calculation": ["BoltzTraP2, band interpolation and Boltzmann transport, 6 runs (11 atoms, 5 bands): from 3 s (42 irreducible k-points) to 71 s (2,457 irreducible k-points) on 4 vCPUs, summing to 97 s."]}}], "notes_on_the_results": {"notes": ["The plasma frequency is 2.67 eV in the ab plane and 3.44 along c, with a root mean square of 2.95. On their own k-mesh, these sums have 0.36 states per eV and atom at the Fermi level.", "The resistivity times λ is 39.3 × 10⁻¹⁶ Ω m² in the ab plane and 23.6 along c, with a harmonic mean of 32.2."]}, "run_times": {"this_property": ["Our DFT code, r²SCAN single point with band energies (11 atoms, 200 k-points, bands at 42 k-points): 33 s on 4 vCPUs (AMD EPYC).", "Our DFT code, r²SCAN single point with band energies, 8 runs (11 atoms, 200 k-points): from 16 s (bands at 160 k-points) to 63 s (bands at 912 k-points) on 16 vCPUs, summing to 6.0 min.", "BoltzTraP2, band interpolation and Boltzmann transport, 5 runs (11 atoms, 5 bands): from 4 s (42 irreducible k-points) to 11 s (912 irreducible k-points) on 4 vCPUs (AMD EPYC), summing to 28 s.", "Together these used 1.7 vCPU-hours."]}}